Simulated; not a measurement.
{"material": "PtGa₂ on SiGe(001)", "family": "metallic compounds on silicon and germanium", "design": {"semiconductor": "SiGe", "face": "(001)", "contact": "PtGa2"}, "name": "PtGa₂ on SiGe(001)", "semiconductor": "SiGe", "semiconductor_face": "(001)", "contact": "PtGa2", "contact_structure": "fluorite type", "contact_space_group": "Fm-3m", "spin": "none, so any magnetic order is left out", "terminating_element": null, "segregated_element": null, "method": "Periodic cells of alternating semiconductor and contact, each with two interfaces and its own orientation of the contact, which takes the strain. The learned potential PET-MAD chose each cell's endings and arrangement. Our DFT code then relaxed all but the semiconductor's middle in r²SCAN (PAW, 480 eV). A barrier joins r²SCAN's Fermi level to the bulk's HSE06 band edges through the electrostatic potential in that middle, with spin–orbit coupling in the valence edge. It and the interface energy are means of the cell's two interfaces. The interface energy is against the bulk semiconductor and the strained contact, whose strain energy is the learned potential's, at the chemical potentials given, which are in the middle of any range that is left free, and against the pure element for any added atoms. That with no reservoir has each cell at the potentials that favour it least, of those that the two crystals allow. A relaxation has settled once its forces are under 0.12 eV/Å and the next step promises under 0.03 eV, or once they are under 0.35 eV/Å and two steps have gained under 0.03 eV.", "check_against_measurements": {"summary": "This method failed its comparison with measurements on such contacts. Against published barriers of 12 compound contacts on Si and Ge, half of them sputtered nitrides and most with one reading, it was 0.30 eV off (root mean square). The difference between two contacts was 0.36 eV off, which is worse than the 0.26 eV of predicting none, and had the right sign in only 7 of 18 pairs that differ by 0.2 eV or more. Three of the nitrides, including the worst miss, had an amorphous layer at the interface, which the calculation lacks, but it fails without them too. SiGe and interface energies are unchecked. So these values are this method's, and aren't known to be a real contact's.", "properties": {}}, "notes": ["every interface is clean and at 0 K; the search lets the outer 3 to 4 Å of each crystal mix, which for a reactive metal can take up most or all of the contact, as that may be only 11 Å thick", "the search is short and can miss the lowest arrangement, and the barriers have no image lowering or band bending", "the k-mesh is shifted to leave out the zone's centre, so states at a band's very edge aren't sampled; a negative barrier means that the Fermi level lies in the band, and its size is rough", "VASP supplied the band edges' small steps from the k-mesh to the true extrema, and the spin–orbit shift", "SiGe is an ordered crystal, which stands for the alloy with equal parts"], "caution": "Some of these results are doubtful; see the notes after them.", "electron_barrier_eV": 0.81, "hole_barrier_eV": 0.23, "hse06_band_gap_eV": 1.03, "interface_energy_J_per_m2": 0.69, "interface_energy_with_no_reservoir_J_per_m2": 1.05, "values_are": "means over the cells", "cells_without_a_result": 0, "barrier_standard_error_eV": 0.07, "barrier_standard_error_is": "from the 0.14 eV by which such a contact's cells usually scatter", "chemical_potentials_against_the_elements_eV": {"Si": 0.01, "Ge": 0.01, "Pt": -0.95, "Ga": -0.47}, "cells": [{"contact_face": "(100)", "contact_strains_percent": [-6.6, -6.6], "area_angstrom2": 61.5, "formula": "Ga32Ge36Pt21Si40", "electron_barrier_eV": 0.8, "hole_barrier_eV": 0.23, "interface_energy_J_per_m2": 0.44, "rough_electron_barriers_at_the_semiconductors_upper_and_lower_faces_from_the_field_in_its_middle_eV": [0.9, 0.7], "k_mesh": [4, 4, 1], "largest_force_eV_per_angstrom": 0.028, "relaxation_settled": true, "thickest_mixed_layer_angstrom": 0.6, "contact_atoms": 53, "contact_atoms_over_3.6_angstrom_from_the_semiconductors": 35, "structure_from_the_learned_potential": {"lattice_angstrom": [[7.841, 0.0, 0.0], [0.0, 7.841, 0.0], [0.419, 0.008, 40.953]], "species": ["Pt", "Pt", "Pt", "Pt", "Ga", "Ga", "Ga", "Ga", "Ga", "Ga", "Ga", "Ga", "Pt", "Pt", "Pt", "Pt", "Si", "Si", "Si", "Si", "Ge", "Pt", "Ge", "Ge", "Ge", "Si", "Si", "Si", "Si", "Ge", "Ge", "Ge", "Ge", "Si", "Si", "Si", "Si", "Ge", "Ge", "Ge", "Ge", "Si", "Si", "Si", "Si", "Ge", "Ge", "Ge", "Ge", "Si", "Si", "Si", "Si", "Ge", "Ge", "Ge", "Ge", "Si", "Si", "Si", "Si", "Ge", "Ge", "Ge", "Ge", "Si", "Si", "Si", "Si", "Ge", "Ge", "Ge", "Ge", "Si", "Si", "Si", "Si", "Ge", "Ge", "Ge", "Ge", "Si", "Si", "Si", "Si", "Ge", "Ge", "Ge", "Ge", "Si", "Si", "Si", "Si", "Pt", "Pt", "Pt", "Pt", "Ga", "Ga", "Ga", "Ga", "Ga", "Ga", "Ga", "Ga", "Pt", "Pt", "Pt", "Pt", "Ga", "Ga", "Ga", "Ga", "Ga", "Ga", "Ga", "Ga", "Pt", "Pt", "Pt", "Pt", "Ga", "Ga", "Ga", "Ga", "Ga", "Ga", "Ga", "Ga"], "cartesian_positions_angstrom": [[7.475, 5.874, -16.642], [3.825, 5.865, -16.465], [7.426, 1.964, -16.484], [3.91, 1.97, -16.304], [1.694, 5.882, -15.073], [5.714, 5.882, -14.814], [7.554, 3.924, -14.898], [7.558, -0.004, -14.904], [3.806, -0.022, -14.783], [3.804, 3.94, -14.759], [1.724, 1.967, -14.837], [5.715, 1.963, -14.391], [1.714, 7.748, -13.352], [1.705, 4.023, -13.341], [5.733, 7.65, -12.986], [5.732, 4.12, -12.976], [3.59, 0.113, -11.936], [3.584, 3.832, -11.926], [7.783, 3.981, -11.736], [7.789, 7.775, -11.747], [5.008, 5.89, -11.274], [2.474, 5.894, -11.318], [7.831, 1.956, -10.429], [3.818, 1.97, -10.418], [0.101, 5.88, -10.213], [5.837, 1.964, -9.096], [5.906, 5.885, -9.034], [1.911, 1.963, -8.991], [2.13, 5.886, -8.997], [5.848, 0.023, -7.665], [5.849, 3.904, -7.666], [1.984, 7.84, -7.619], [1.984, 3.928, -7.622], [3.922, 3.915, -6.229], [3.922, 0.008, -6.228], [-0.007, 3.928, -6.261], [-0.008, -0.005, -6.26], [3.921, 5.881, -4.852], [3.921, 1.96, -4.852], [0.0, 5.881, -4.852], [0.0, 1.96, -4.852], [5.881, 1.96, -3.465], [5.881, 5.881, -3.465], [1.96, 1.96, -3.465], [1.96, 5.881, -3.465], [5.881, 3.921, -2.079], [5.881, 0.0, -2.079], [1.96, 3.921, -2.079], [1.96, 0.0, -2.079], [0.0, 0.0, -0.693], [0.0, 3.921, -0.693], [3.921, 0.0, -0.693], [3.921, 3.921, -0.693], [0.0, 1.96, 0.693], [0.0, 5.881, 0.693], [3.921, 1.96, 0.693], [3.921, 5.881, 0.693], [1.96, 5.881, 2.079], [1.96, 1.96, 2.079], [5.881, 5.881, 2.079], [5.881, 1.96, 2.079], [1.96, 0.0, 3.465], [1.96, 3.921, 3.465], [5.881, 0.0, 3.465], [5.881, 3.921, 3.465], [3.921, 3.921, 4.852], [3.921, 0.0, 4.852], [7.841, 3.921, 4.852], [7.841, 0.0, 4.852], [3.921, 5.88, 6.241], [3.92, 1.959, 6.238], [7.846, 5.88, 6.248], [7.845, 1.959, 6.247], [1.969, 5.877, 7.645], [1.969, 1.956, 7.641], [5.878, 5.877, 7.632], [5.875, 1.956, 7.628], [1.975, 3.913, 9.042], [1.975, 7.839, 9.043], [5.872, 3.913, 9.021], [5.872, 7.838, 9.023], [-0.008, 7.839, 10.407], [7.833, 3.913, 10.406], [3.935, 7.842, 10.459], [3.935, 3.908, 10.457], [3.95, 5.873, 11.844], [-0.024, 5.875, 11.785], [-0.019, 1.954, 11.797], [3.956, 1.954, 11.87], [5.91, 5.866, 13.267], [1.94, 5.863, 13.164], [5.927, 1.96, 13.296], [1.936, 1.958, 13.188], [6.12, 7.818, 14.654], [6.139, 3.929, 14.671], [1.69, 3.923, 14.53], [1.72, 7.818, 14.514], [7.896, 7.817, 16.438], [3.908, 3.923, 15.837], [7.895, 3.934, 16.484], [3.91, 7.826, 15.852], [6.007, 5.875, 16.374], [1.91, 5.871, 16.144], [6.023, 1.95, 16.311], [1.902, 1.949, 16.1], [3.863, 5.878, 17.702], [8.031, 1.937, 18.034], [8.05, 5.897, 18.108], [3.876, 1.954, 17.626], [3.987, 3.907, 19.288], [3.986, 7.85, 19.292], [8.009, 3.896, 19.708], [8.008, 7.861, 19.747], [5.888, 1.957, 19.33], [5.899, 5.884, 19.436], [2.151, 1.957, 19.587], [2.15, 5.883, 19.746], [2.275, 7.931, 21.297], [2.263, 3.832, 21.281], [5.829, 7.899, 21.056], [5.842, 3.863, 21.041], [2.173, 1.966, 23.116], [2.178, 5.879, 22.866], [6.029, 1.966, 22.721], [6.014, 5.88, 22.588], [4.137, 7.886, 22.999], [4.136, 3.884, 22.968], [7.96, 7.881, 22.703], [7.96, 3.891, 22.688]]}, "structure_relaxed_in_r2scan": {"lattice_angstrom": [[7.841, 0.0, 0.0], [0.0, 7.841, 0.0], [0.351, 0.001, 40.894]], "species": ["Pt", "Pt", "Pt", "Pt", "Ga", "Ga", "Ga", "Ga", "Ga", "Ga", "Ga", "Ga", "Pt", "Pt", "Pt", "Pt", "Si", "Si", "Si", "Si", "Ge", "Pt", "Ge", "Ge", "Ge", "Si", "Si", "Si", "Si", "Ge", "Ge", "Ge", "Ge", "Si", "Si", "Si", "Si", "Ge", "Ge", "Ge", "Ge", "Si", "Si", "Si", "Si", "Ge", "Ge", "Ge", "Ge", "Si", "Si", "Si", "Si", "Ge", "Ge", "Ge", "Ge", "Si", "Si", "Si", "Si", "Ge", "Ge", "Ge", "Ge", "Si", "Si", "Si", "Si", "Ge", "Ge", "Ge", "Ge", "Si", "Si", "Si", "Si", "Ge", "Ge", "Ge", "Ge", "Si", "Si", "Si", "Si", "Ge", "Ge", "Ge", "Ge", "Si", "Si", "Si", "Si", "Pt", "Pt", "Pt", "Pt", "Ga", "Ga", "Ga", "Ga", "Ga", "Ga", "Ga", "Ga", "Pt", "Pt", "Pt", "Pt", "Ga", "Ga", "Ga", "Ga", "Ga", "Ga", "Ga", "Ga", "Pt", "Pt", "Pt", "Pt", "Ga", "Ga", "Ga", "Ga", "Ga", "Ga", "Ga", "Ga"], "cartesian_positions_angstrom": [[7.521, 5.879, -16.568], [3.812, 5.88, -16.427], [7.451, 1.963, -16.449], [3.941, 1.965, -16.319], [1.72, 5.882, -14.993], [5.703, 5.882, -14.797], [7.554, 3.919, -14.875], [7.555, 0.003, -14.879], [3.797, 0.002, -14.784], [3.797, 3.922, -14.777], [1.75, 1.963, -14.798], [5.728, 1.962, -14.376], [1.724, 7.77, -13.318], [1.722, 3.996, -13.315], [5.754, 7.661, -12.979], [5.753, 4.104, -12.977], [3.619, 0.112, -11.923], [3.618, 3.817, -11.92], [7.8, 3.986, -11.732], [7.803, 7.77, -11.734], [4.998, 5.884, -11.276], [2.474, 5.886, -11.34], [7.82, 1.958, -10.432], [3.833, 1.963, -10.419], [0.062, 5.879, -10.219], [5.838, 1.961, -9.083], [5.858, 5.882, -9.012], [1.911, 1.96, -9.002], [2.132, 5.882, -9.008], [5.845, 0.025, -7.659], [5.846, 3.897, -7.66], [1.981, 7.834, -7.633], [1.981, 3.928, -7.633], [3.917, 3.911, -6.231], [3.917, 0.009, -6.23], [-0.01, 3.929, -6.265], [-0.01, -0.008, -6.264], [3.921, 5.881, -4.852], [3.921, 1.96, -4.852], [0.0, 5.881, -4.852], [0.0, 1.96, -4.852], [5.881, 1.96, -3.465], [5.881, 5.881, -3.465], [1.96, 1.96, -3.465], [1.96, 5.881, -3.465], [5.881, 3.921, -2.079], [5.881, 0.0, -2.079], [1.96, 3.921, -2.079], [1.96, 0.0, -2.079], [0.0, 0.0, -0.693], [0.0, 3.921, -0.693], [3.921, 0.0, -0.693], [3.921, 3.921, -0.693], [0.0, 1.96, 0.693], [0.0, 5.881, 0.693], [3.921, 1.96, 0.693], [3.921, 5.881, 0.693], [1.96, 5.881, 2.079], [1.96, 1.96, 2.079], [5.881, 5.881, 2.079], [5.881, 1.96, 2.079], [1.96, 0.0, 3.465], [1.96, 3.921, 3.465], [5.881, 0.0, 3.465], [5.881, 3.921, 3.465], [3.921, 3.921, 4.852], [3.921, 0.0, 4.852], [7.841, 3.921, 4.852], [7.841, 0.0, 4.852], [3.922, 5.881, 6.252], [3.922, 1.96, 6.248], [7.85, 5.881, 6.252], [7.848, 1.96, 6.244], [1.968, 5.88, 7.659], [1.964, 1.96, 7.647], [5.888, 5.88, 7.64], [5.889, 1.96, 7.633], [1.97, 3.913, 9.053], [1.97, 7.847, 9.053], [5.89, 3.916, 9.027], [5.89, 7.844, 9.027], [-0.003, 7.847, 10.431], [7.838, 3.913, 10.431], [3.945, 7.854, 10.435], [3.945, 3.905, 10.434], [3.948, 5.88, 11.792], [-0.014, 5.88, 11.812], [-0.009, 1.959, 11.836], [3.96, 1.959, 11.849], [5.87, 5.877, 13.218], [1.984, 5.877, 13.149], [5.902, 1.961, 13.286], [1.977, 1.96, 13.19], [6.025, 7.804, 14.614], [6.03, 3.955, 14.619], [1.855, 3.942, 14.508], [1.86, 7.817, 14.503], [7.91, 7.823, 16.325], [3.928, 3.943, 15.994], [7.911, 3.936, 16.338], [3.927, 7.816, 15.994], [5.997, 5.88, 16.373], [1.948, 5.88, 16.164], [6.011, 1.958, 16.263], [1.94, 1.958, 16.093], [3.898, 5.881, 17.769], [7.996, 1.953, 17.934], [8.013, 5.886, 18.015], [3.909, 1.959, 17.657], [3.978, 3.9, 19.367], [3.978, 7.861, 19.37], [7.97, 3.9, 19.607], [7.97, 7.86, 19.618], [5.903, 1.96, 19.364], [5.918, 5.882, 19.457], [2.102, 1.96, 19.535], [2.097, 5.882, 19.696], [2.184, 7.938, 21.246], [2.181, 3.827, 21.24], [5.869, 7.886, 21.053], [5.871, 3.878, 21.049], [2.124, 1.963, 23.109], [2.112, 5.882, 22.84], [6.001, 1.962, 22.707], [5.989, 5.881, 22.635], [4.076, 7.862, 22.904], [4.075, 3.904, 22.897], [7.936, 7.856, 22.695], [7.936, 3.91, 22.69]]}}, {"contact_face": "(110)", "contact_strains_percent": [-0.9, -6.6], "area_angstrom2": 92.2, "formula": "Ga43Ge54Pt25Si58", "electron_barrier_eV": 0.72, "hole_barrier_eV": 0.31, "interface_energy_J_per_m2": 0.72, "rough_electron_barriers_at_the_semiconductors_upper_and_lower_faces_from_the_field_in_its_middle_eV": [0.84, 0.61], "k_mesh": [4, 2, 1], "largest_force_eV_per_angstrom": 0.105, "relaxation_settled": true, "thickest_mixed_layer_angstrom": 0.3, "contact_atoms": 68, "contact_atoms_over_3.6_angstrom_from_the_semiconductors": 38, "structure_from_the_learned_potential": {"lattice_angstrom": [[7.841, 0.0, 0.0], [0.0, 11.762, 0.0], [1.962, 2.907, 38.113]], "species": ["Ga", "Ga", "Ga", "Ga", "Ga", "Pt", "Pt", "Pt", "Pt", "Ga", "Ga", "Ga", "Pt", "Pt", "Ga", "Ga", "Ga", "Ga", "Ga", "Ga", "Ga", "Ga", "Pt", "Pt", "Si", "Si", "Si", "Si", "Pt", "Pt", "Ge", "Ge", "Ge", "Ge", "Ge", "Ge", "Si", "Si", "Si", "Si", "Si", "Si", "Ge", "Ge", "Ge", "Ge", "Ge", "Ge", "Si", "Si", "Si", "Si", "Si", "Si", "Ge", "Ge", "Ge", "Ge", "Ge", "Ge", "Si", "Si", "Si", "Si", "Si", "Si", "Ge", "Ge", "Ge", "Ge", "Ge", "Ge", "Si", "Si", "Si", "Si", "Si", "Si", "Ge", "Ge", "Ge", "Ge", "Ge", "Ge", "Si", "Si", "Si", "Si", "Si", "Si", "Ge", "Ge", "Ge", "Ge", "Ge", "Ge", "Si", "Si", "Si", "Si", "Si", "Si", "Ge", "Ge", "Ge", "Ge", "Ge", "Ge", "Si", "Si", "Si", "Si", "Si", "Si", "Ge", "Ge", "Ge", "Ge", "Ge", "Ge", "Si", "Si", "Si", "Si", "Si", "Si", "Ge", "Ge", "Ge", "Ge", "Ge", "Ge", "Si", "Si", "Si", "Si", "Ga", "Ga", "Pt", "Pt", "Si", "Si", "Ga", "Pt", "Pt", "Pt", "Pt", "Pt", "Ga", "Ga", "Ga", "Ga", "Ga", "Ga", "Ga", "Ga", "Ga", "Ga", "Ga", "Ga", "Ga", "Ga", "Ga", "Ga", "Pt", "Pt", "Pt", "Pt", "Ga", "Ga", "Ga", "Ga", "Ga", "Ga", "Ga", "Ga", "Pt", "Pt", "Pt", "Pt"], "cartesian_positions_angstrom": [[3.918, 0.694, -15.694], [7.839, 0.69, -15.721], [7.841, 3.505, -15.643], [3.92, 3.532, -15.618], [3.918, 9.306, -15.396], [1.947, 5.156, -15.458], [1.958, 10.86, -15.531], [5.889, 5.156, -15.457], [5.876, 10.86, -15.532], [7.838, 9.315, -15.387], [7.839, 6.717, -15.408], [3.918, 6.699, -15.366], [3.919, 2.001, -13.524], [7.84, 1.997, -13.543], [5.882, 3.559, -13.533], [1.958, 3.559, -13.533], [1.947, 6.578, -13.331], [5.893, 6.578, -13.331], [5.875, 9.502, -13.363], [1.96, 9.502, -13.363], [5.879, 0.379, -13.285], [1.96, 0.378, -13.285], [7.839, 8.111, -12.617], [3.919, 8.099, -12.628], [3.917, 0.199, -11.737], [7.837, 0.207, -11.74], [3.92, 3.667, -11.667], [7.841, 3.661, -11.675], [1.958, 4.96, -11.365], [5.882, 4.959, -11.365], [7.844, 9.772, -10.69], [3.924, 9.762, -10.692], [7.839, 6.54, -10.63], [3.919, 6.535, -10.636], [3.921, 1.908, -10.089], [7.842, 1.911, -10.09], [1.963, 9.805, -9.207], [5.883, 9.805, -9.207], [5.878, 5.948, -9.133], [1.958, 5.948, -9.134], [5.882, 1.957, -8.79], [1.961, 1.957, -8.79], [1.963, 7.898, -7.716], [5.884, 7.898, -7.716], [1.961, 11.663, -7.612], [5.881, 11.663, -7.612], [5.881, 4.018, -7.6], [1.96, 4.018, -7.601], [3.92, -0.034, -6.232], [3.92, 3.953, -6.225], [3.922, 7.848, -6.29], [-0.0, -0.035, -6.232], [-0.001, 3.953, -6.225], [0.001, 7.848, -6.29], [3.921, 1.96, -4.852], [3.921, 5.881, -4.852], [3.921, 9.802, -4.852], [0.0, 1.96, -4.852], [0.0, 5.881, -4.852], [0.0, 9.802, -4.852], [5.881, 9.802, -3.465], [5.881, 1.96, -3.465], [5.881, 5.881, -3.465], [1.96, 9.802, -3.465], [1.96, 1.96, -3.465], [1.96, 5.881, -3.465], [5.881, 0.0, -2.079], [5.881, 3.921, -2.079], [5.881, 7.841, -2.079], [1.96, 0.0, -2.079], [1.96, 3.921, -2.079], [1.96, 7.841, -2.079], [0.0, 7.841, -0.693], [0.0, 0.0, -0.693], [0.0, 3.921, -0.693], [3.921, 7.841, -0.693], [3.921, 0.0, -0.693], [3.921, 3.921, -0.693], [0.0, 9.802, 0.693], [0.0, 1.96, 0.693], [0.0, 5.881, 0.693], [3.921, 9.802, 0.693], [3.921, 1.96, 0.693], [3.921, 5.881, 0.693], [1.96, 5.881, 2.079], [1.96, 9.802, 2.079], [1.96, 1.96, 2.079], [5.881, 5.881, 2.079], [5.881, 9.802, 2.079], [5.881, 1.96, 2.079], [1.96, 7.841, 3.465], [1.96, 0.0, 3.465], [1.96, 3.921, 3.465], [5.881, 7.841, 3.465], [5.881, 0.0, 3.465], [5.881, 3.921, 3.465], [3.921, 3.921, 4.852], [3.921, 7.841, 4.852], [3.921, 0.0, 4.852], [7.841, 3.921, 4.852], [7.841, 7.841, 4.852], [7.841, 0.0, 4.852], [3.903, 5.894, 6.241], [3.904, 9.791, 6.241], [3.916, 1.954, 6.244], [7.859, 5.894, 6.244], [7.858, 9.791, 6.244], [7.846, 1.954, 6.246], [5.878, 5.952, 7.593], [5.878, 9.742, 7.595], [5.879, 1.93, 7.629], [1.961, 1.952, 7.655], [1.961, 9.8, 7.672], [1.961, 5.885, 7.675], [5.882, 3.981, 8.888], [5.881, 11.662, 8.964], [1.958, 0.003, 9.08], [1.959, 3.903, 9.064], [1.958, 7.846, 9.096], [5.882, 7.856, 9.09], [4.0, 3.942, 10.352], [7.762, 3.942, 10.355], [3.965, 11.707, 10.419], [7.793, 11.706, 10.422], [0.0, 7.867, 10.525], [3.918, 7.866, 10.522], [4.59, 1.955, 11.554], [7.169, 1.954, 11.555], [3.986, 5.843, 11.825], [7.773, 5.844, 11.826], [3.918, 9.829, 11.954], [7.839, 9.83, 11.957], [1.958, 5.579, 13.081], [5.879, 5.89, 13.345], [5.876, 9.771, 13.393], [1.957, 9.85, 13.44], [1.955, 0.622, 13.837], [5.875, 0.474, 13.949], [7.797, 2.118, 13.927], [3.954, 2.121, 13.926], [1.956, 3.428, 14.012], [5.877, 3.572, 14.11], [1.966, 7.612, 14.472], [5.881, 7.849, 14.746], [1.958, 5.201, 15.717], [1.957, 10.787, 15.84], [5.873, 10.594, 15.935], [5.882, 5.197, 15.92], [3.842, 9.18, 16.015], [0.066, 9.187, 16.025], [7.836, 6.685, 16.134], [3.925, 6.681, 16.133], [0.02, 3.54, 16.04], [3.903, 3.541, 16.04], [3.955, 0.624, 16.026], [7.8, 0.62, 16.026], [1.959, 6.337, 18.11], [1.959, 0.527, 18.116], [5.881, 6.491, 18.227], [5.879, 0.412, 18.122], [5.881, 3.749, 18.089], [5.88, 9.501, 18.306], [1.959, 3.644, 18.079], [1.961, 9.664, 18.238], [7.796, 2.086, 18.135], [7.922, 8.0, 18.356], [3.961, 2.087, 18.136], [3.837, 7.999, 18.354], [7.828, 3.432, 20.352], [7.86, 9.375, 20.468], [3.934, 3.433, 20.353], [3.9, 9.374, 20.466], [3.944, 0.777, 20.321], [3.914, 6.624, 20.491], [7.815, 0.777, 20.32], [7.85, 6.624, 20.493], [5.878, 10.933, 20.484], [5.88, 5.045, 20.313], [1.958, 10.998, 20.46], [1.959, 5.019, 20.261]]}, "structure_relaxed_in_r2scan": {"lattice_angstrom": [[7.841, 0.0, 0.0], [0.0, 11.762, 0.0], [1.959, 2.895, 38.168]], "species": ["Ga", "Ga", "Ga", "Ga", "Ga", "Pt", "Pt", "Pt", "Pt", "Ga", "Ga", "Ga", "Pt", "Pt", "Ga", "Ga", "Ga", "Ga", "Ga", "Ga", "Ga", "Ga", "Pt", "Pt", "Si", "Si", "Si", "Si", "Pt", "Pt", "Ge", "Ge", "Ge", "Ge", "Ge", "Ge", "Si", "Si", "Si", "Si", "Si", "Si", "Ge", "Ge", "Ge", "Ge", "Ge", "Ge", "Si", "Si", "Si", "Si", "Si", "Si", "Ge", "Ge", "Ge", "Ge", "Ge", "Ge", "Si", "Si", "Si", "Si", "Si", "Si", "Ge", "Ge", "Ge", "Ge", "Ge", "Ge", "Si", "Si", "Si", "Si", "Si", "Si", "Ge", "Ge", "Ge", "Ge", "Ge", "Ge", "Si", "Si", "Si", "Si", "Si", "Si", "Ge", "Ge", "Ge", "Ge", "Ge", "Ge", "Si", "Si", "Si", "Si", "Si", "Si", "Ge", "Ge", "Ge", "Ge", "Ge", "Ge", "Si", "Si", "Si", "Si", "Si", "Si", "Ge", "Ge", "Ge", "Ge", "Ge", "Ge", "Si", "Si", "Si", "Si", "Si", "Si", "Ge", "Ge", "Ge", "Ge", "Ge", "Ge", "Si", "Si", "Si", "Si", "Ga", "Ga", "Pt", "Pt", "Si", "Si", "Ga", "Pt", "Pt", "Pt", "Pt", "Pt", "Ga", "Ga", "Ga", "Ga", "Ga", "Ga", "Ga", "Ga", "Ga", "Ga", "Ga", "Ga", "Ga", "Ga", "Ga", "Ga", "Pt", "Pt", "Pt", "Pt", "Ga", "Ga", "Ga", "Ga", "Ga", "Ga", "Ga", "Ga", "Pt", "Pt", "Pt", "Pt"], "cartesian_positions_angstrom": [[3.921, 0.708, -15.676], [7.842, 0.716, -15.732], [7.842, 3.466, -15.643], [3.922, 3.493, -15.607], [3.921, 9.274, -15.302], [1.947, 5.157, -15.489], [1.971, 10.839, -15.527], [5.896, 5.157, -15.488], [5.872, 10.839, -15.527], [7.842, 9.314, -15.544], [7.842, 6.741, -15.468], [3.922, 6.697, -15.422], [3.922, 2.018, -13.496], [7.843, 1.984, -13.528], [5.894, 3.555, -13.548], [1.95, 3.555, -13.548], [1.947, 6.6, -13.382], [5.897, 6.601, -13.381], [5.947, 9.468, -13.36], [1.896, 9.468, -13.361], [5.869, 0.358, -13.258], [1.974, 0.359, -13.258], [7.843, 8.067, -12.51], [3.922, 8.117, -12.631], [3.921, 0.238, -11.692], [7.841, 0.25, -11.706], [3.922, 3.674, -11.667], [7.842, 3.653, -11.674], [1.957, 4.999, -11.406], [5.886, 4.999, -11.406], [7.844, 9.815, -10.681], [3.924, 9.791, -10.708], [7.843, 6.494, -10.558], [3.922, 6.511, -10.653], [3.922, 1.94, -10.068], [7.843, 1.94, -10.064], [1.97, 9.81, -9.218], [5.877, 9.81, -9.218], [5.864, 5.895, -9.11], [1.981, 5.896, -9.11], [5.882, 1.957, -8.769], [1.962, 1.957, -8.77], [1.965, 7.891, -7.731], [5.88, 7.891, -7.731], [1.965, 11.658, -7.613], [5.879, 11.658, -7.613], [5.878, 4.0, -7.577], [1.965, 4.0, -7.577], [3.922, -0.037, -6.231], [3.921, 3.951, -6.209], [3.922, 7.848, -6.29], [0.001, -0.038, -6.236], [0.001, 3.954, -6.214], [0.002, 7.845, -6.294], [3.921, 1.96, -4.852], [3.921, 5.881, -4.852], [3.921, 9.802, -4.852], [0.0, 1.96, -4.852], [0.0, 5.881, -4.852], [0.0, 9.802, -4.852], [5.881, 9.802, -3.465], [5.881, 1.96, -3.465], [5.881, 5.881, -3.465], [1.96, 9.802, -3.465], [1.96, 1.96, -3.465], [1.96, 5.881, -3.465], [5.881, 0.0, -2.079], [5.881, 3.921, -2.079], [5.881, 7.841, -2.079], [1.96, 0.0, -2.079], [1.96, 3.921, -2.079], [1.96, 7.841, -2.079], [0.0, 7.841, -0.693], [0.0, 0.0, -0.693], [0.0, 3.921, -0.693], [3.921, 7.841, -0.693], [3.921, 0.0, -0.693], [3.921, 3.921, -0.693], [0.0, 9.802, 0.693], [0.0, 1.96, 0.693], [0.0, 5.881, 0.693], [3.921, 9.802, 0.693], [3.921, 1.96, 0.693], [3.921, 5.881, 0.693], [1.96, 5.881, 2.079], [1.96, 9.802, 2.079], [1.96, 1.96, 2.079], [5.881, 5.881, 2.079], [5.881, 9.802, 2.079], [5.881, 1.96, 2.079], [1.96, 7.841, 3.465], [1.96, 0.0, 3.465], [1.96, 3.921, 3.465], [5.881, 7.841, 3.465], [5.881, 0.0, 3.465], [5.881, 3.921, 3.465], [3.921, 3.921, 4.852], [3.921, 7.841, 4.852], [3.921, 0.0, 4.852], [7.841, 3.921, 4.852], [7.841, 7.841, 4.852], [7.841, 0.0, 4.852], [3.903, 5.895, 6.244], [3.903, 9.789, 6.239], [3.916, 1.955, 6.244], [7.858, 5.895, 6.244], [7.858, 9.789, 6.24], [7.846, 1.955, 6.244], [5.881, 5.94, 7.599], [5.88, 9.74, 7.588], [5.881, 1.929, 7.618], [1.96, 1.956, 7.651], [1.96, 9.798, 7.666], [1.96, 5.883, 7.675], [5.881, 3.963, 8.897], [5.881, 11.667, 8.95], [1.96, 0.003, 9.06], [1.96, 3.907, 9.065], [1.96, 7.846, 9.087], [5.881, 7.853, 9.084], [3.998, 3.923, 10.356], [7.763, 3.923, 10.356], [3.964, 11.722, 10.391], [7.798, 11.722, 10.392], [0.004, 7.863, 10.507], [3.916, 7.862, 10.507], [4.602, 1.938, 11.563], [7.16, 1.938, 11.563], [3.992, 5.841, 11.818], [7.769, 5.841, 11.817], [3.919, 9.843, 11.922], [7.842, 9.843, 11.923], [1.96, 5.524, 13.041], [5.881, 5.916, 13.324], [5.88, 9.791, 13.351], [1.96, 9.834, 13.394], [1.959, 0.617, 13.874], [5.881, 0.475, 13.943], [7.8, 2.118, 13.96], [3.961, 2.118, 13.96], [1.961, 3.42, 14.031], [5.88, 3.568, 14.078], [1.954, 7.612, 14.366], [5.88, 7.871, 14.696], [1.96, 5.311, 15.65], [1.961, 10.708, 15.83], [5.882, 10.676, 16.002], [5.881, 5.196, 15.886], [3.91, 9.204, 16.022], [0.012, 9.202, 16.021], [7.812, 6.718, 16.124], [3.948, 6.717, 16.122], [0.051, 3.578, 16.018], [3.869, 3.578, 16.017], [3.906, 0.64, 16.041], [7.857, 0.641, 16.041], [1.96, 6.392, 18.103], [1.961, 0.472, 18.113], [5.881, 6.391, 18.219], [5.882, 0.503, 18.173], [5.881, 3.705, 18.105], [5.88, 9.587, 18.358], [1.961, 3.746, 18.037], [1.96, 9.562, 18.196], [7.855, 2.122, 18.137], [7.836, 7.984, 18.39], [3.907, 2.121, 18.137], [3.925, 7.983, 18.388], [7.837, 3.409, 20.43], [7.826, 9.38, 20.496], [3.921, 3.41, 20.429], [3.936, 9.379, 20.494], [3.904, 0.77, 20.333], [3.911, 6.615, 20.532], [7.857, 0.77, 20.333], [7.848, 6.615, 20.532], [5.881, 10.998, 20.534], [5.88, 5.02, 20.341], [1.961, 10.931, 20.374], [1.959, 5.023, 20.256]]}}, {"contact_face": "(100)", "contact_strains_percent": [4.5, 4.5], "area_angstrom2": 76.9, "formula": "Ga33Ge45Pt20Si49", "electron_barrier_eV": 0.84, "hole_barrier_eV": 0.19, "interface_energy_J_per_m2": 0.76, "k_mesh": [4, 4, 1], "largest_force_eV_per_angstrom": 0.081, "relaxation_settled": true, "thickest_mixed_layer_angstrom": 0.0, "contact_atoms": 53, "contact_atoms_over_3.6_angstrom_from_the_semiconductors": 28, "structure_from_the_learned_potential": {"lattice_angstrom": [[3.921, 7.841, 0.0], [-7.841, 3.921, 0.0], [0.379, 2.998, 38.188]], "species": ["Pt", "Pt", "Pt", "Pt", "Ga", "Ga", "Ga", "Ga", "Ga", "Ga", "Ga", "Ga", "Pt", "Pt", "Pt", "Pt", "Si", "Si", "Si", "Si", "Ge", "Ge", "Ge", "Ge", "Ge", "Si", "Si", "Si", "Si", "Si", "Ge", "Ge", "Ge", "Ge", "Ge", "Si", "Si", "Si", "Si", "Si", "Ge", "Ge", "Ge", "Ge", "Ge", "Si", "Si", "Si", "Si", "Si", "Ge", "Ge", "Ge", "Ge", "Ge", "Si", "Si", "Si", "Si", "Si", "Ge", "Ge", "Ge", "Ge", "Ge", "Si", "Si", "Si", "Si", "Si", "Ge", "Ge", "Ge", "Ge", "Ge", "Si", "Si", "Si", "Si", "Si", "Ge", "Ge", "Ge", "Ge", "Ge", "Si", "Si", "Si", "Si", "Si", "Ge", "Ge", "Ge", "Ge", "Ge", "Si", "Si", "Si", "Si", "Si", "Ge", "Ge", "Ge", "Ge", "Ge", "Si", "Si", "Si", "Si", "Si", "Ga", "Pt", "Pt", "Pt", "Pt", "Ga", "Ga", "Ga", "Ga", "Ga", "Ga", "Ga", "Ga", "Pt", "Pt", "Pt", "Pt", "Ga", "Ga", "Ga", "Ga", "Ga", "Ga", "Ga", "Ga", "Pt", "Pt", "Pt", "Pt", "Ga", "Ga", "Ga", "Ga", "Ga", "Ga", "Ga", "Ga"], "cartesian_positions_angstrom": [[-4.416, 10.574, -15.537], [-2.354, 4.86, -15.502], [-0.429, 8.81, -15.378], [-6.247, 6.696, -15.391], [-7.172, 4.632, -14.302], [-0.356, 3.847, -14.193], [-1.598, 6.873, -14.104], [-3.093, 2.79, -14.024], [-2.517, 9.615, -13.983], [1.576, 7.719, -13.92], [-4.242, 5.974, -13.908], [-5.355, 8.722, -13.773], [-5.247, 3.778, -12.921], [-1.049, 1.727, -12.787], [0.307, 5.854, -12.762], [-3.258, 7.843, -12.283], [-7.364, 4.0, -11.764], [-0.902, 3.956, -11.654], [-0.858, 7.741, -11.633], [-3.32, 3.932, -11.535], [-3.859, 9.704, -10.658], [-3.82, 6.093, -10.532], [-0.014, 9.717, -10.415], [-0.038, 2.017, -10.354], [-0.09, 5.882, -10.226], [2.037, 5.86, -9.134], [-5.807, 5.974, -9.134], [-2.005, 9.835, -9.064], [-1.987, 1.847, -8.984], [-2.056, 5.902, -8.902], [-5.876, 3.983, -7.707], [-5.86, 7.869, -7.666], [1.987, 7.752, -7.616], [-1.999, 3.864, -7.613], [-1.96, 7.903, -7.594], [0.013, 7.837, -6.236], [-3.954, 3.919, -6.246], [-3.927, 7.852, -6.235], [0.033, 0.002, -6.254], [0.003, 3.92, -6.264], [-3.921, 1.96, -4.852], [-3.921, 5.881, -4.852], [-3.921, 9.802, -4.852], [0.0, 1.96, -4.852], [0.0, 5.881, -4.852], [1.96, 5.881, -3.465], [-1.96, 1.96, -3.465], [-1.96, 5.881, -3.465], [-1.96, 9.802, -3.465], [-5.881, 5.881, -3.465], [1.96, 7.841, -2.079], [-1.96, 3.921, -2.079], [-1.96, 7.841, -2.079], [-5.881, 3.921, -2.079], [1.96, 3.921, -2.079], [-3.921, 7.841, -0.693], [0.0, 0.0, -0.693], [0.0, 3.921, -0.693], [0.0, 7.841, -0.693], [-3.921, 3.921, -0.693], [-3.921, 9.802, 0.693], [0.0, 1.96, 0.693], [0.0, 5.881, 0.693], [-3.921, 1.96, 0.693], [-3.921, 5.881, 0.693], [-1.96, 5.881, 2.079], [-1.96, 9.802, 2.079], [-5.881, 5.881, 2.079], [1.96, 5.881, 2.079], [-1.96, 1.96, 2.079], [-1.96, 7.841, 3.465], [-5.881, 3.921, 3.465], [1.96, 3.921, 3.465], [1.96, 7.841, 3.465], [-1.96, 3.921, 3.465], [0.0, 3.921, 4.852], [0.0, 7.841, 4.852], [-3.921, 3.921, 4.852], [-3.921, 7.841, 4.852], [0.0, 0.0, 4.852], [-0.016, 5.886, 6.24], [-3.913, 1.961, 6.252], [-3.924, 5.878, 6.254], [-3.908, 9.795, 6.241], [0.002, 1.958, 6.233], [1.956, 5.879, 7.604], [-5.899, 5.87, 7.637], [-1.94, 1.958, 7.636], [-1.953, 9.804, 7.65], [-1.966, 5.875, 7.658], [1.882, 3.927, 8.991], [2.035, 7.823, 9.003], [-1.95, 7.844, 9.044], [-1.952, 3.902, 9.055], [-5.893, 3.922, 9.06], [-4.006, 7.919, 10.335], [0.093, 7.774, 10.37], [-3.922, 3.899, 10.432], [-0.017, 3.932, 10.498], [-3.909, 11.721, 10.509], [-3.902, 5.965, 11.69], [0.002, 9.708, 11.77], [-0.021, 1.946, 11.887], [0.076, 5.906, 11.888], [-3.993, 9.74, 11.901], [-1.952, 6.496, 13.067], [-1.979, 9.095, 13.088], [-5.823, 5.895, 13.204], [-2.01, 2.038, 13.308], [1.952, 5.85, 13.483], [-4.065, 3.963, 13.893], [-1.87, 4.618, 14.634], [1.352, 7.947, 14.667], [-5.365, 7.667, 14.699], [-2.186, 10.848, 14.742], [-0.433, 6.485, 15.735], [0.288, 3.915, 15.782], [-3.605, 9.056, 15.805], [-3.377, 6.291, 15.814], [3.501, 7.726, 15.819], [-0.604, 9.25, 15.816], [-5.916, 5.347, 15.856], [-2.052, 2.376, 15.926], [-3.973, 3.871, 16.917], [1.894, 5.824, 16.899], [-0.05, 1.907, 17.387], [-1.998, 7.785, 17.374], [-0.999, 9.865, 18.531], [2.794, 7.689, 18.55], [-3.027, 5.712, 18.539], [1.011, 3.976, 18.509], [-4.067, 8.833, 18.544], [0.063, 6.77, 18.523], [-5.815, 4.806, 18.563], [-2.117, 2.945, 18.602], [-1.032, 4.848, 19.934], [-4.936, 6.822, 19.936], [0.909, 8.772, 19.974], [-2.993, 10.764, 19.934], [-0.015, 6.771, 21.31], [-3.952, 8.786, 21.345], [-2.062, 2.926, 21.399], [-5.905, 4.87, 21.349], [-2.978, 5.875, 21.351], [0.917, 3.862, 21.262], [-0.997, 9.852, 21.329], [2.85, 7.702, 21.371]]}, "structure_relaxed_in_r2scan": {"lattice_angstrom": [[3.921, 7.841, 0.0], [-7.841, 3.921, 0.0], [0.257, 3.031, 38.061]], "species": ["Pt", "Pt", "Pt", "Pt", "Ga", "Ga", "Ga", "Ga", "Ga", "Ga", "Ga", "Ga", "Pt", "Pt", "Pt", "Pt", "Si", "Si", "Si", "Si", "Ge", "Ge", "Ge", "Ge", "Ge", "Si", "Si", "Si", "Si", "Si", "Ge", "Ge", "Ge", "Ge", "Ge", "Si", "Si", "Si", "Si", "Si", "Ge", "Ge", "Ge", "Ge", "Ge", "Si", "Si", "Si", "Si", "Si", "Ge", "Ge", "Ge", "Ge", "Ge", "Si", "Si", "Si", "Si", "Si", "Ge", "Ge", "Ge", "Ge", "Ge", "Si", "Si", "Si", "Si", "Si", "Ge", "Ge", "Ge", "Ge", "Ge", "Si", "Si", "Si", "Si", "Si", "Ge", "Ge", "Ge", "Ge", "Ge", "Si", "Si", "Si", "Si", "Si", "Ge", "Ge", "Ge", "Ge", "Ge", "Si", "Si", "Si", "Si", "Si", "Ge", "Ge", "Ge", "Ge", "Ge", "Si", "Si", "Si", "Si", "Si", "Ga", "Pt", "Pt", "Pt", "Pt", "Ga", "Ga", "Ga", "Ga", "Ga", "Ga", "Ga", "Ga", "Pt", "Pt", "Pt", "Pt", "Ga", "Ga", "Ga", "Ga", "Ga", "Ga", "Ga", "Ga", "Pt", "Pt", "Pt", "Pt", "Ga", "Ga", "Ga", "Ga", "Ga", "Ga", "Ga", "Ga"], "cartesian_positions_angstrom": [[-4.525, 10.535, -15.612], [-2.198, 4.903, -15.543], [-0.456, 8.946, -15.235], [-6.183, 6.586, -15.276], [-7.239, 4.534, -14.29], [-0.28, 3.822, -14.126], [-1.631, 6.889, -14.035], [-2.961, 2.834, -14.014], [-2.67, 9.568, -14.008], [1.61, 7.71, -13.864], [-4.21, 5.918, -13.803], [-5.371, 8.643, -13.734], [-5.227, 3.643, -13.014], [-0.991, 1.727, -12.726], [0.314, 5.862, -12.744], [-3.298, 7.834, -12.26], [-7.287, 3.987, -11.743], [-0.979, 3.996, -11.616], [-0.87, 7.772, -11.625], [-3.41, 3.997, -11.47], [-3.837, 9.721, -10.628], [-3.844, 6.123, -10.475], [-0.013, 9.728, -10.421], [-0.046, 2.079, -10.33], [-0.077, 5.95, -10.212], [2.054, 5.864, -9.106], [-5.812, 5.97, -9.09], [-1.986, 9.831, -9.046], [-2.001, 1.846, -8.97], [-2.053, 5.902, -8.894], [-5.882, 3.97, -7.69], [-5.869, 7.875, -7.645], [1.984, 7.762, -7.604], [-2.0, 3.868, -7.618], [-1.955, 7.9, -7.59], [0.011, 7.834, -6.229], [-3.95, 3.92, -6.242], [-3.923, 7.849, -6.231], [0.028, -0.0, -6.245], [-0.005, 3.922, -6.258], [-3.921, 1.96, -4.852], [-3.921, 5.881, -4.852], [-3.921, 9.802, -4.852], [0.0, 1.96, -4.852], [0.0, 5.881, -4.852], [1.96, 5.881, -3.465], [-1.96, 1.96, -3.465], [-1.96, 5.881, -3.465], [-1.96, 9.802, -3.465], [-5.881, 5.881, -3.465], [1.96, 7.841, -2.079], [-1.96, 3.921, -2.079], [-1.96, 7.841, -2.079], [-5.881, 3.921, -2.079], [1.96, 3.921, -2.079], [-3.921, 7.841, -0.693], [0.0, 0.0, -0.693], [0.0, 3.921, -0.693], [0.0, 7.841, -0.693], [-3.921, 3.921, -0.693], [-3.921, 9.802, 0.693], [0.0, 1.96, 0.693], [0.0, 5.881, 0.693], [-3.921, 1.96, 0.693], [-3.921, 5.881, 0.693], [-1.96, 5.881, 2.079], [-1.96, 9.802, 2.079], [-5.881, 5.881, 2.079], [1.96, 5.881, 2.079], [-1.96, 1.96, 2.079], [-1.96, 7.841, 3.465], [-5.881, 3.921, 3.465], [1.96, 3.921, 3.465], [1.96, 7.841, 3.465], [-1.96, 3.921, 3.465], [0.0, 3.921, 4.852], [0.0, 7.841, 4.852], [-3.921, 3.921, 4.852], [-3.921, 7.841, 4.852], [0.0, 0.0, 4.852], [-0.016, 5.886, 6.237], [-3.915, 1.961, 6.249], [-3.931, 5.878, 6.249], [-3.91, 9.794, 6.237], [-0.001, 1.959, 6.23], [1.957, 5.874, 7.594], [-5.902, 5.868, 7.632], [-1.943, 1.958, 7.63], [-1.954, 9.8, 7.644], [-1.973, 5.871, 7.644], [1.876, 3.924, 8.981], [2.035, 7.82, 8.982], [-1.962, 7.836, 9.032], [-1.962, 3.905, 9.044], [-5.89, 3.92, 9.048], [-4.017, 7.902, 10.322], [0.089, 7.765, 10.324], [-3.926, 3.903, 10.432], [-0.029, 3.94, 10.471], [-3.906, 11.718, 10.477], [-3.889, 5.968, 11.718], [-0.042, 9.681, 11.739], [-0.017, 1.95, 11.855], [0.062, 5.92, 11.861], [-3.995, 9.736, 11.874], [-1.944, 6.539, 13.082], [-1.993, 9.081, 13.088], [-5.837, 6.0, 13.172], [-2.02, 1.837, 13.207], [1.947, 5.868, 13.429], [-3.982, 3.916, 13.883], [-1.885, 4.807, 14.76], [1.434, 7.908, 14.679], [-5.417, 7.74, 14.667], [-2.096, 10.772, 14.788], [-0.376, 6.533, 15.813], [0.282, 3.954, 15.782], [-3.593, 9.041, 15.838], [-3.451, 6.372, 15.845], [3.582, 7.704, 15.782], [-0.531, 9.219, 15.864], [-5.898, 5.324, 15.784], [-2.026, 2.456, 15.801], [-3.975, 3.853, 16.923], [1.928, 5.859, 16.942], [-0.045, 1.904, 17.346], [-1.977, 7.777, 17.47], [-0.778, 9.797, 18.562], [2.924, 7.676, 18.53], [-3.206, 5.722, 18.501], [0.902, 4.046, 18.471], [-4.187, 8.676, 18.528], [0.211, 6.958, 18.555], [-5.869, 4.632, 18.508], [-2.055, 3.069, 18.535], [-1.102, 5.119, 19.81], [-5.191, 6.712, 19.904], [1.21, 8.907, 20.044], [-2.905, 10.466, 19.849], [0.072, 6.866, 21.28], [-4.083, 8.66, 21.319], [-2.137, 3.235, 21.368], [-6.076, 4.75, 21.279], [-3.09, 5.97, 21.285], [0.763, 3.946, 21.196], [-0.836, 9.92, 21.336], [2.968, 7.48, 21.32]]}}, {"contact_face": "(110)", "contact_strains_percent": [-0.9, -6.6], "area_angstrom2": 92.2, "formula": "Ga48Ge54Pt26Si60", "electron_barrier_eV": 0.86, "hole_barrier_eV": 0.17, "interface_energy_J_per_m2": 0.83, "rough_electron_barriers_at_the_semiconductors_upper_and_lower_faces_from_the_field_in_its_middle_eV": [0.97, 0.75], "k_mesh": [6, 2, 1], "largest_force_eV_per_angstrom": 0.095, "relaxation_settled": true, "thickest_mixed_layer_angstrom": 0.6, "contact_atoms": 74, "contact_atoms_over_3.6_angstrom_from_the_semiconductors": 49, "structure_from_the_learned_potential": {"lattice_angstrom": [[3.921, 3.921, 0.0], [-11.762, 11.762, 0.0], [-1.57, 4.752, 40.117]], "species": ["Ga", "Ga", "Ga", "Ga", "Pt", "Pt", "Ga", "Ga", "Ga", "Pt", "Pt", "Ga", "Ga", "Ga", "Ga", "Ga", "Pt", "Pt", "Pt", "Ga", "Ga", "Ga", "Ga", "Pt", "Si", "Si", "Si", "Si", "Si", "Si", "Ge", "Ge", "Ge", "Ge", "Ge", "Ge", "Si", "Si", "Si", "Si", "Si", "Si", "Ge", "Ge", "Ge", "Ge", "Ge", "Ge", "Si", "Si", "Si", "Si", "Si", "Si", "Ge", "Ge", "Ge", "Ge", "Ge", "Ge", "Si", "Si", "Si", "Si", "Si", "Si", "Ge", "Ge", "Ge", "Ge", "Ge", "Ge", "Si", "Si", "Si", "Si", "Si", "Si", "Ge", "Ge", "Ge", "Ge", "Ge", "Ge", "Si", "Si", "Si", "Si", "Si", "Si", "Ge", "Ge", "Ge", "Ge", "Ge", "Ge", "Si", "Si", "Si", "Si", "Si", "Si", "Ge", "Ge", "Ge", "Ge", "Ge", "Ge", "Si", "Si", "Si", "Si", "Si", "Si", "Ge", "Ge", "Ge", "Ge", "Ge", "Ge", "Si", "Si", "Si", "Si", "Si", "Si", "Ge", "Ge", "Ge", "Ge", "Ge", "Ge", "Si", "Si", "Si", "Si", "Si", "Pt", "Pt", "Si", "Ga", "Pt", "Ga", "Ga", "Ga", "Pt", "Pt", "Ga", "Ga", "Ga", "Pt", "Ga", "Ga", "Pt", "Ga", "Pt", "Pt", "Pt", "Ga", "Ga", "Ga", "Ga", "Ga", "Ga", "Pt", "Pt", "Pt", "Pt", "Ga", "Ga", "Ga", "Ga", "Ga", "Ga", "Ga", "Ga", "Pt", "Pt", "Pt", "Pt", "Ga", "Ga", "Ga", "Ga", "Ga", "Ga", "Ga", "Ga"], "cartesian_positions_angstrom": [[-8.375, 11.744, -16.075], [-0.416, 7.948, -15.956], [0.541, 2.831, -16.121], [-5.314, 8.919, -16.003], [-4.846, 6.466, -16.019], [-10.87, 12.091, -16.033], [2.353, 4.8, -15.983], [-2.301, 5.981, -15.88], [-6.398, 13.553, -15.85], [-1.862, 3.462, -15.786], [-7.774, 9.317, -15.874], [-3.421, 10.741, -15.679], [-3.779, 7.537, -14.032], [0.942, 6.134, -13.966], [-8.019, 15.014, -13.875], [-4.988, 12.26, -13.802], [1.264, 3.706, -13.848], [-7.497, 12.432, -13.77], [-1.365, 7.1, -13.707], [-9.981, 13.017, -13.855], [-6.72, 10.01, -13.641], [-1.735, 9.576, -13.682], [-1.615, 4.536, -13.387], [-4.199, 9.898, -13.145], [-3.761, 3.877, -11.988], [-7.254, 7.899, -11.786], [-4.844, 7.822, -11.796], [0.2, 3.905, -11.777], [-8.517, 11.82, -11.693], [-10.989, 11.77, -11.644], [-3.962, 5.866, -10.556], [-4.007, 9.802, -10.458], [0.096, 5.908, -10.441], [-7.912, 9.823, -10.418], [0.073, 1.964, -10.387], [-7.838, 13.741, -10.357], [-1.959, 5.916, -9.138], [-1.985, 9.718, -9.112], [-5.939, 9.868, -9.043], [-1.906, 1.959, -9.01], [-5.893, 13.642, -8.974], [1.986, 2.047, -8.949], [-5.895, 7.817, -7.721], [-1.95, 3.962, -7.685], [-1.975, 7.813, -7.654], [-9.788, 11.762, -7.65], [1.969, 3.973, -7.56], [-5.882, 11.737, -7.553], [-7.808, 7.834, -6.243], [-7.86, 11.758, -6.222], [0.004, 7.842, -6.268], [-3.948, 7.834, -6.272], [0.028, 0.006, -6.229], [-0.021, 3.937, -6.236], [-7.841, 9.802, -4.852], [-7.841, 13.722, -4.852], [-3.921, 5.881, -4.852], [-3.921, 9.802, -4.852], [0.0, 1.96, -4.852], [0.0, 5.881, -4.852], [-5.881, 5.881, -3.465], [-5.881, 9.802, -3.465], [1.96, 5.881, -3.465], [-1.96, 5.881, -3.465], [-9.802, 9.802, -3.465], [1.96, 1.96, -3.465], [-5.881, 7.841, -2.079], [-5.881, 11.762, -2.079], [-1.96, 3.921, -2.079], [-1.96, 7.841, -2.079], [-9.802, 11.762, -2.079], [1.96, 3.921, -2.079], [0.0, 7.841, -0.693], [-3.921, 7.841, -0.693], [0.0, 0.0, -0.693], [0.0, 3.921, -0.693], [-3.921, 11.762, -0.693], [-7.841, 11.762, -0.693], [-3.921, 5.881, 0.693], [-3.921, 9.802, 0.693], [0.0, 1.96, 0.693], [0.0, 5.881, 0.693], [-7.841, 9.802, 0.693], [-7.841, 13.722, 0.693], [1.96, 5.881, 2.079], [-1.96, 5.881, 2.079], [-9.802, 9.802, 2.079], [1.96, 1.96, 2.079], [-5.881, 5.881, 2.079], [-5.881, 9.802, 2.079], [-1.96, 3.921, 3.465], [-1.96, 7.841, 3.465], [-9.802, 11.762, 3.465], [1.96, 3.921, 3.465], [-5.881, 7.841, 3.465], [-5.881, 11.762, 3.465], [0.0, 0.0, 4.852], [0.0, 3.921, 4.852], [-3.921, 11.762, 4.852], [-7.841, 11.762, 4.852], [0.0, 7.841, 4.852], [-3.921, 7.841, 4.852], [-0.011, 1.956, 6.237], [-0.01, 5.888, 6.244], [-7.833, 9.8, 6.229], [-7.842, 13.722, 6.244], [-3.918, 5.882, 6.267], [-3.91, 9.793, 6.246], [-9.786, 9.798, 7.617], [-9.817, 13.704, 7.623], [-1.972, 1.982, 7.63], [-5.879, 9.77, 7.621], [-1.95, 5.904, 7.67], [-1.967, 9.789, 7.67], [-5.846, 11.739, 8.974], [1.92, 3.92, 8.983], [-9.785, 11.743, 9.025], [-1.94, 3.932, 9.048], [-5.915, 7.836, 9.056], [-1.96, 7.85, 9.102], [-7.889, 15.623, 10.347], [-7.768, 11.761, 10.377], [-3.875, 3.976, 10.475], [0.02, 3.897, 10.461], [-3.966, 11.76, 10.466], [-3.972, 7.862, 10.47], [0.093, 1.85, 11.756], [-7.903, 9.842, 11.802], [-7.844, 13.697, 11.79], [0.017, 5.892, 11.831], [-4.023, 9.832, 11.906], [-3.921, 5.958, 11.966], [-2.037, 8.787, 13.019], [-9.836, 10.522, 13.098], [-9.756, 13.005, 13.133], [-1.834, 1.928, 13.14], [-6.035, 9.563, 13.272], [-1.893, 6.407, 13.335], [-6.015, 7.161, 13.646], [-2.036, 4.093, 13.951], [-0.175, 7.547, 15.147], [-2.573, 8.601, 15.389], [2.015, 4.568, 15.29], [-8.673, 11.359, 15.35], [-6.773, 13.456, 15.356], [-6.188, 10.957, 15.284], [-9.367, 13.813, 15.341], [-0.024, 2.608, 15.461], [-3.711, 10.956, 15.446], [-5.156, 8.553, 15.546], [-0.499, 5.052, 15.505], [-2.848, 6.18, 15.706], [-8.312, 14.86, 17.446], [-3.907, 4.84, 17.461], [-5.229, 12.093, 17.462], [-9.733, 10.628, 17.583], [-0.995, 1.644, 17.57], [-6.608, 7.932, 17.618], [0.453, 6.195, 17.57], [-7.223, 10.336, 17.564], [-10.249, 13.074, 17.671], [-2.405, 9.353, 17.779], [-4.192, 7.345, 17.816], [-1.439, 4.153, 17.66], [-0.504, 5.207, 19.746], [-3.279, 8.328, 19.954], [-6.241, 11.302, 19.705], [-9.254, 14.124, 19.8], [-0.006, 2.713, 19.74], [-2.964, 5.781, 19.754], [-5.774, 8.821, 19.904], [-8.754, 11.641, 19.792], [-6.769, 13.761, 19.851], [1.962, 4.808, 19.796], [-0.851, 7.686, 19.615], [-3.761, 10.839, 19.765], [-4.034, 4.749, 21.838], [-6.816, 7.804, 22.016], [-9.715, 10.797, 22.076], [-1.018, 1.85, 21.966], [0.381, 6.164, 21.965], [-2.534, 9.259, 22.182], [-5.365, 12.204, 21.964], [-8.323, 15.057, 22.026], [-10.286, 13.245, 21.994], [-1.563, 4.287, 21.855], [-4.328, 7.267, 22.05], [-7.248, 10.299, 21.878]]}, "structure_relaxed_in_r2scan": {"lattice_angstrom": [[3.921, 3.921, 0.0], [-11.762, 11.762, 0.0], [-1.535, 4.812, 40.063]], "species": ["Ga", "Ga", "Ga", "Ga", "Pt", "Pt", "Ga", "Ga", "Ga", "Pt", "Pt", "Ga", "Ga", "Ga", "Ga", "Ga", "Pt", "Pt", "Pt", "Ga", "Ga", "Ga", "Ga", "Pt", "Si", "Si", "Si", "Si", "Si", "Si", "Ge", "Ge", "Ge", "Ge", "Ge", "Ge", "Si", "Si", "Si", "Si", "Si", "Si", "Ge", "Ge", "Ge", "Ge", "Ge", "Ge", "Si", "Si", "Si", "Si", "Si", "Si", "Ge", "Ge", "Ge", "Ge", "Ge", "Ge", "Si", "Si", "Si", "Si", "Si", "Si", "Ge", "Ge", "Ge", "Ge", "Ge", "Ge", "Si", "Si", "Si", "Si", "Si", "Si", "Ge", "Ge", "Ge", "Ge", "Ge", "Ge", "Si", "Si", "Si", "Si", "Si", "Si", "Ge", "Ge", "Ge", "Ge", "Ge", "Ge", "Si", "Si", "Si", "Si", "Si", "Si", "Ge", "Ge", "Ge", "Ge", "Ge", "Ge", "Si", "Si", "Si", "Si", "Si", "Si", "Ge", "Ge", "Ge", "Ge", "Ge", "Ge", "Si", "Si", "Si", "Si", "Si", "Si", "Ge", "Ge", "Ge", "Ge", "Ge", "Ge", "Si", "Si", "Si", "Si", "Si", "Pt", "Pt", "Si", "Ga", "Pt", "Ga", "Ga", "Ga", "Pt", "Pt", "Ga", "Ga", "Ga", "Pt", "Ga", "Ga", "Pt", "Ga", "Pt", "Pt", "Pt", "Ga", "Ga", "Ga", "Ga", "Ga", "Ga", "Pt", "Pt", "Pt", "Pt", "Ga", "Ga", "Ga", "Ga", "Ga", "Ga", "Ga", "Ga", "Pt", "Pt", "Pt", "Pt", "Ga", "Ga", "Ga", "Ga", "Ga", "Ga", "Ga", "Ga"], "cartesian_positions_angstrom": [[-8.432, 11.787, -16.032], [-0.437, 8.031, -15.878], [0.527, 2.81, -16.176], [-5.261, 9.044, -15.904], [-4.766, 6.574, -16.017], [-10.929, 12.053, -16.064], [2.283, 4.791, -16.023], [-2.247, 5.978, -15.819], [-6.369, 13.536, -15.751], [-1.903, 3.45, -15.808], [-7.741, 9.388, -15.772], [-3.345, 10.803, -15.693], [-3.76, 7.543, -13.953], [1.032, 6.143, -13.882], [-8.049, 14.981, -13.889], [-4.971, 12.259, -13.757], [1.222, 3.687, -13.871], [-7.521, 12.381, -13.742], [-1.337, 7.142, -13.649], [-10.01, 13.004, -13.856], [-6.676, 9.997, -13.519], [-1.708, 9.616, -13.706], [-1.621, 4.573, -13.388], [-4.153, 9.917, -13.078], [-3.708, 3.916, -11.945], [-7.196, 7.908, -11.746], [-4.825, 7.825, -11.724], [0.175, 3.886, -11.782], [-8.535, 11.788, -11.664], [-10.984, 11.741, -11.638], [-3.936, 5.876, -10.486], [-3.978, 9.801, -10.407], [0.102, 5.907, -10.444], [-7.916, 9.807, -10.374], [0.054, 1.939, -10.4], [-7.848, 13.715, -10.361], [-1.93, 5.915, -9.099], [-1.962, 9.725, -9.057], [-5.935, 9.86, -9.012], [-1.91, 1.945, -9.002], [-5.914, 13.631, -8.958], [1.97, 2.042, -8.959], [-5.892, 7.823, -7.694], [-1.946, 3.946, -7.678], [-1.964, 7.809, -7.627], [-9.794, 11.762, -7.658], [1.964, 3.958, -7.561], [-5.886, 11.739, -7.539], [-7.813, 7.834, -6.233], [-7.868, 11.754, -6.221], [0.015, 7.843, -6.258], [-3.939, 7.834, -6.26], [0.023, 0.002, -6.231], [-0.016, 3.934, -6.232], [-7.841, 9.802, -4.852], [-7.841, 13.722, -4.852], [-3.921, 5.881, -4.852], [-3.921, 9.802, -4.852], [0.0, 1.96, -4.852], [0.0, 5.881, -4.852], [-5.881, 5.881, -3.465], [-5.881, 9.802, -3.465], [1.96, 5.881, -3.465], [-1.96, 5.881, -3.465], [-9.802, 9.802, -3.465], [1.96, 1.96, -3.465], [-5.881, 7.841, -2.079], [-5.881, 11.762, -2.079], [-1.96, 3.921, -2.079], [-1.96, 7.841, -2.079], [-9.802, 11.762, -2.079], [1.96, 3.921, -2.079], [0.0, 7.841, -0.693], [-3.921, 7.841, -0.693], [0.0, 0.0, -0.693], [0.0, 3.921, -0.693], [-3.921, 11.762, -0.693], [-7.841, 11.762, -0.693], [-3.921, 5.881, 0.693], [-3.921, 9.802, 0.693], [0.0, 1.96, 0.693], [0.0, 5.881, 0.693], [-7.841, 9.802, 0.693], [-7.841, 13.722, 0.693], [1.96, 5.881, 2.079], [-1.96, 5.881, 2.079], [-9.802, 9.802, 2.079], [1.96, 1.96, 2.079], [-5.881, 5.881, 2.079], [-5.881, 9.802, 2.079], [-1.96, 3.921, 3.465], [-1.96, 7.841, 3.465], [-9.802, 11.762, 3.465], [1.96, 3.921, 3.465], [-5.881, 7.841, 3.465], [-5.881, 11.762, 3.465], [0.0, 0.0, 4.852], [0.0, 3.921, 4.852], [-3.921, 11.762, 4.852], [-7.841, 11.762, 4.852], [0.0, 7.841, 4.852], [-3.921, 7.841, 4.852], [-0.004, 1.95, 6.234], [-0.007, 5.886, 6.237], [-7.851, 9.8, 6.229], [-7.849, 13.718, 6.251], [-3.923, 5.877, 6.258], [-3.925, 9.79, 6.242], [-9.798, 9.784, 7.631], [-9.821, 13.686, 7.638], [-1.966, 1.946, 7.616], [-5.899, 9.764, 7.613], [-1.95, 5.877, 7.649], [-1.974, 9.772, 7.648], [-5.874, 11.719, 8.984], [1.917, 3.902, 8.994], [-9.807, 11.726, 9.05], [-1.926, 3.895, 9.013], [-5.935, 7.818, 9.026], [-1.967, 7.823, 9.072], [-7.91, 15.608, 10.376], [-7.792, 11.726, 10.398], [-3.86, 3.901, 10.408], [0.01, 3.879, 10.462], [-3.975, 11.71, 10.441], [-3.989, 7.815, 10.409], [0.04, 1.842, 11.791], [-7.938, 9.78, 11.801], [-7.899, 13.671, 11.819], [-0.058, 5.868, 11.834], [-4.035, 9.764, 11.875], [-3.927, 5.867, 11.838], [-2.036, 8.767, 12.959], [-9.865, 10.492, 13.095], [-9.812, 12.979, 13.177], [-1.911, 1.923, 13.172], [-6.037, 9.503, 13.235], [-1.972, 6.389, 13.343], [-5.98, 7.109, 13.769], [-2.158, 4.105, 13.984], [-0.313, 7.396, 15.083], [-2.653, 8.546, 15.451], [1.966, 4.52, 15.37], [-8.591, 11.337, 15.22], [-6.781, 13.509, 15.403], [-6.112, 11.041, 15.174], [-9.425, 13.75, 15.44], [-0.099, 2.5, 15.4], [-3.634, 10.937, 15.591], [-5.242, 8.704, 15.576], [-0.538, 4.944, 15.48], [-3.857, 6.267, 15.043], [-8.235, 14.818, 17.455], [-3.857, 4.878, 17.252], [-5.131, 12.221, 17.412], [-9.632, 10.763, 17.498], [-0.983, 1.591, 17.635], [-6.482, 8.057, 17.69], [0.463, 6.199, 17.458], [-7.135, 10.464, 17.521], [-10.25, 13.153, 17.814], [-2.295, 9.489, 17.767], [-3.98, 7.417, 17.598], [-1.446, 4.115, 17.611], [-0.503, 5.216, 19.638], [-3.137, 8.359, 19.884], [-6.109, 11.398, 19.638], [-9.196, 14.218, 19.888], [0.021, 2.738, 19.789], [-2.964, 5.82, 19.601], [-5.64, 8.902, 19.918], [-8.633, 11.705, 19.749], [-6.706, 13.862, 19.771], [1.962, 4.893, 19.88], [-0.734, 7.685, 19.446], [-3.635, 10.9, 19.784], [-4.105, 4.797, 21.671], [-6.698, 7.932, 22.039], [-9.633, 10.884, 22.011], [-1.013, 1.946, 22.029], [0.382, 6.216, 21.891], [-2.568, 9.372, 22.145], [-5.277, 12.3, 21.896], [-8.241, 15.132, 22.087], [-10.267, 13.342, 22.057], [-1.623, 4.368, 21.747], [-4.221, 7.303, 21.968], [-7.147, 10.43, 21.84]]}}], "notes_on_the_results": {"notes": ["at hole barriers under 0.13 eV the Fermi level is inside r²SCAN's own valence band, whose holes may hold the barrier up", "the search could add or remove atoms at the chemical potentials given, as if from a reservoir, and the interface energy includes what that gained; had the two crystals been their only source, with pure elements left over, the same cells would give 1.05 J/m², or less if those elements reacted in turn"]}, "run_times": ["structure search with the learned potential PET-MAD, 5 runs (129 to 188 atoms): 453 to 743 s each on 16 vCPUs (AMD EPYC, Intel Xeon).", "r²SCAN relaxation in our DFT code, 4 runs (129 to 188 atoms): 246 to 403 s each on 16 vCPUs (Intel Xeon).", "r²SCAN single point in our DFT code (129 atoms): 444 s on 16 vCPUs (AMD EPYC).", "r²SCAN single point in our DFT code, 2 runs (147 to 180 atoms): 183 to 236 s each on 16 vCPUs (AMD EPYC, Intel Xeon).", "r²SCAN single point in our DFT code (188 atoms): 138 s on 60 vCPUs (AMD EPYC)."]}